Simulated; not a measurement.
{"formula": "CaAu4Ge2", "space_group": "C2/m", "property": "Mössbauer parameters", "of": {"nucleus": "197Au"}, "method": {"name": "r²SCAN", "program": "dft", "known_error": "Those of linear gold(I) were 11 to 38% too small, and those of square-planar gold(III) up to 1.9 mm/s off, most of all where the measured one is near zero."}, "notes": ["Spin–orbit coupling is left out, which can move the gradients at and beside Au. In our tests it moved some heavy elements' by next to nothing, and Bi's in Bi₂Se₃ by over half.", "The line was fitted to shifts from −1.47 to +2.45 mm/s, so one outside that range may be further off."], "structure": {"cell": {"a": 7.576, "b": 5.935, "c": 6.685, "beta": 106.25}, "sites": [["Ca", "2a", 0, 0, 0], ["Au", "8j", 0.1674, 0.2449, 0.6701], ["Ge", "4i", 0.4541, 0, 0.8009]], "relaxed_in": "r²SCAN", "starting_structure": "a calculated one from the Alexandria database"}, "values": {"sites": {"Au": {"isomer_shift_mm_per_s": null, "quadrupole_splitting_mm_per_s": -2.4, "Vzz_1e21_V_per_m2": -22.6, "asymmetry": 0.11, "Vzz_axis": "at 20° to its shortest bond (to Ge)"}}}, "ground_state": {"method": "r²SCAN", "program": "dft", "energy_above_hull_meV_per_atom": 31, "magnetic_order": "none"}, "notes_on_the_results": {"notes": ["The parameters are for atoms at rest. Velocities are for the γ ray of 77.3 keV. The splitting has the sign of eQVzz, for the ground level's tabulated quadrupole moment Q of +547 mb (Stone, IAEA, INDC(NDS)-0833, 2021).", "At Au the isomer shift comes out as +2.98 mm/s.", "By Löwdin's projections in the DFT code, Au's d orbitals hold 9.69 electrons, and dxy + dx²−y² − (dxz + dyz)/2 − dz² is +0.09, with z along the axis of Vzz. These counts move charge from anions to cations, so they compare only between sites with like neighbours, and to about 0.03 electron. A positive imbalance makes Vzz more positive, but uneven p orbitals, which aren't counted, often outweigh it.", "The isomer shift is against a source in Pt, from the density at the nucleus by a straight line that is fitted to the measured shifts of 12 sites. It misses those by nearly a fifth of their range, so the shift isn't given as a value."]}, "run_times": {"this_property": ["r²SCAN single point with electric field gradients (7 atoms, 2,890 k-points): 41 s on 16 vCPUs (Intel Xeon).", "r²SCAN single point with electric field gradients on a coarser k-mesh as a check (7 atoms, 1,352 k-points): 87 s on 4 vCPUs (Intel Xeon).", "r²SCAN single point (7 atoms, 600 k-points): 40 s on 4 vCPUs (AMD EPYC).", "Together these used 19 vCPU-minutes."]}}